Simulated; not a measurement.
{"reaction": "AlMe3(OMe2) → AlMe3 + Me2O", "what": "Loss of OMe2 from (dimethyl ether)trimethylaluminium as a neutral molecule, in the gas", "ligands": {"Me": "methyl", "OMe2": "dimethyl ether"}, "about": "Each species is calculated as one uncharged molecule in vacuum, in its lowest form found, whatever its form in a real solid, liquid or vapour. Molecules are chosen to fill series, and some have never been made.", "series": ["Loss of OMe2 from MMe3(OMe2) as a neutral molecule, in the gas", "Loss of L from AlMe3L as a neutral molecule, in the gas", "Loss of OMe2 from Al(OMe2)Z3 as a neutral molecule, in the gas"], "method": {"program": "The DFT code, in Gaussian basis sets, with all electrons and scalar relativity (X2C).", "structures": "Shapes, conformers and spins were searched with the learned potential OrbMol-v2. The lowest few of each spin were then relaxed in PBE0-D3(BJ), which also gave the harmonic vibrations. That used x2c-TZVPPall on C and H, and the energies' basis on other atoms.", "energies": "Single points on those structures, each with a search for lower electronic states, in x2c-TZVPPall (quadruple zeta from K on) with added diffuse functions, and with no counterpoise correction. Open shells are unrestricted, and so is a singlet where that lowers it. Each species has the spin that is lowest in ωB97M-V, which is the main method. ωB97M(2) is a double hybrid.", "CCSD(T)": "On restricted Hartree–Fock orbitals, in x2c-TZVPPall, plus MP2's change on going to x2c-QZVPPall with added diffuse functions. Hf to Hg instead have cc-pwCVTZ-PP and cc-pwCVQZ-PP, with core potentials. The valence is correlated, with any shells just under it, and the rest is frozen. It isn't extrapolated to a complete basis.", "thermal_terms": "An ideal gas at 1 bar, of rigid rotors with PBE0-D3(BJ)'s unscaled harmonic vibrations. The entropy of modes under about 100 cm⁻¹ is damped by Grimme's formula. Only one conformer counts, so entropies and free energies of floppy molecules are rough. All the methods share these terms, and the spin–orbit shift.", "charges_and_bond_orders": "Intrinsic charges and spin populations come from the DFT code's own form of intrinsic atomic orbitals, and bond orders are Wiberg–Mayer indices in similar orbitals.", "spin_orbit_coupling": "Only degenerate radicals' first-order lowering is counted, from their PBE0 orbitals, or for a free atom from the DFT code's built-in PBE atom."}, "check_against_measurements": "On 25 measured binding enthalpies of neutral ligands (mostly CO on transition metals, and amines and ethers on group 13), ωB97M-V is off by a mean of 13 kJ/mol (12%), and misses the marks that were set beforehand. Its changes between like molecules are 52% off, and 23 of the 27 clear ones have the right sign. The other methods' mean errors are PBE0-D3(BJ) 14% (a miss), r²SCAN-D4 17% (a miss), ωB97M(2) 27% (a miss), CCSD(T) 9.9% on 18. CCSD(T)'s leaves out 2 cases with a free Cu atom or opposed spins, withheld by a rule made after this check showed that such values can be far off.", "check_of_the_search": "Of 139 random reactions that were searched again, with 2.5 times the effort and other random starts, 0 of 263 species and 2 of 32 saddles came out over 4 kJ/mol lower. The largest fall in a barrier was 41 kJ/mol (13%). The reaction enthalpies moved by a mean of 0.1 kJ/mol (0.04%). That leaves out 1 whose repeat hadn't ended.", "products_less_reactants": {"enthalpy_at_298_K_kJ_per_mol": {"ωB97M-V": 83.5, "PBE0-D3(BJ)": 78.1, "r²SCAN-D4": 82.8, "ωB97M(2)": 82.7, "CCSD(T)": 86.4}, "agreement": "The 5 values agree on its sign. They span 8 kJ/mol, or 10% of ωB97M-V's.", "its_parts_kJ_per_mol": {"ωB97M-V electronic energy": 90.9, "spin–orbit shift": 0.0, "PBE0-D3(BJ) zero-point energy": -8.9, "heating to 298 K": 1.4}, "PBE0-D3(BJ)_entropy_at_298_K_J_per_mol_K": 162, "ωB97M-V_Gibbs_energy_at_1_bar_kJ_per_mol": {"298 K": 35, "500 K": 4, "700 K": -27}, "D3(BJ)_dispersion's_part_of_PBE0's_value_kJ_per_mol": 16.2}, "the_broken_bond_in_PBE0-D3(BJ)": {"ligand": "OMe2", "distances_Å": {"Al–O": 2.023}, "bond_order": 0.33, "relaxed_force_constant_N_per_m": 81, "ligand's_intrinsic_charge_e": 0.2, "ligand's_Bader_charge_e": -0.01, "electronic_energy_to_part_the_unrelaxed_fragments_kJ_per_mol": 106, "their_relaxation_afterwards_kJ_per_mol": {"the rest": -18, "the ligand": -3}}, "ceilings_on_the_rate": {"method": "A rough ceiling, as no path was searched: the equilibrium constant, times the rate at which the two products would rejoin if every collision of hard spheres 5 Å across did so, and at most kT/h. A barrier to rejoining, a change of spin or the need to line up makes the real rate lower, perhaps by powers of ten. It's the forward rate alone, in the high-pressure limit, so a small molecule at a reactor's pressure can be far slower, and a surface far faster. The rates aren't checked against measurements, and an error of 10 kJ/mol changes one 8-fold at 300 °C. The methods share their entropies, whose error can be tenfold too, and isn't in the spread.", "200 °C": {"log10_of_the_rate_per_s": {"ωB97M-V": 9.0, "PBE0-D3(BJ)": 9.6, "r²SCAN-D4": 9.1, "ωB97M(2)": 9.1, "CCSD(T)": 8.7}, "spread_across_methods_in_powers_of_ten": 0.9, "in_ωB97M-V": {"set_by": "the products' parting", "ΔH_kJ_per_mol": 81, "log10_of_the_prefactor_of_exp(−ΔH/RT)_per_s": 17.9}}, "300 °C": {"log10_of_the_rate_per_s": {"ωB97M-V": 10.5, "PBE0-D3(BJ)": 11.0, "r²SCAN-D4": 10.6, "ωB97M(2)": 10.6, "CCSD(T)": 10.2}, "spread_across_methods_in_powers_of_ten": 0.8, "in_ωB97M-V": {"set_by": "the products' parting", "ΔH_kJ_per_mol": 79, "log10_of_the_prefactor_of_exp(−ΔH/RT)_per_s": 17.7}}, "400 °C": {"log10_of_the_rate_per_s": {"ωB97M-V": 11.5, "PBE0-D3(BJ)": 12.0, "r²SCAN-D4": 11.6, "ωB97M(2)": 11.6, "CCSD(T)": 11.3}, "spread_across_methods_in_powers_of_ten": 0.6, "in_ωB97M-V": {"set_by": "the products' parting", "ΔH_kJ_per_mol": 78, "log10_of_the_prefactor_of_exp(−ΔH/RT)_per_s": 17.6}}}, "species": [{"species": "AlMe3(OMe2)", "name": "(dimethyl ether)trimethylaluminium", "formula": "C5H15AlO", "spin": "singlet", "starts_relaxed": {"by the learned potential": 40, "by DFT, until clearly higher": 1}, "in_PBE0-D3(BJ)": {"bonds_to_the_centre": [{"ligand": "Me", "count": 3, "distances_Å": {"Al–C": 1.976}, "bond_order": 0.79, "relaxed_force_constant_N_per_m": 211, "ligand's_intrinsic_charge_e": -0.43}, {"ligand": "OMe2", "count": 1, "distances_Å": {"Al–O": 2.023}, "bond_order": 0.33, "relaxed_force_constant_N_per_m": 81, "ligand's_intrinsic_charge_e": 0.2}], "angles_degrees": {"C–Al–C": [117], "C–Al–O": [99, 100]}, "centre's_charge_e": {"intrinsic": 1.09, "Bader": 2.36}, "dipole_moment_D": 4.49, "highest_filled_level_eV": -6.79, "orbital_gap_eV": 6.37, "zero_point_energy_kJ_per_mol": 495.7, "entropy_at_298_K_J_per_mol_K": 458, "strongest_harmonic_infrared_bands_[cm⁻¹,km/mol]": [[703, 164], [734, 252], [1110, 66], [1214, 130], [3094, 158]], "atoms_Å": "Al 0.000 0.000 0.000; C 0.367 -1.303 -1.439; H -0.529 -1.568 -2.010; H 1.068 -0.867 -2.159; H 0.827 -2.234 -1.093; C -0.747 1.745 -0.547; H -0.067 2.228 -1.258; H -0.878 2.453 0.277; H -1.709 1.652 -1.062; C 1.208 -0.017 1.567; H 0.830 0.577 2.406; H 2.182 0.411 1.307; H 1.409 -1.025 1.944; C -1.552 -2.219 1.182; O -1.639 -0.842 0.834; C -2.331 -0.075 1.812; H -1.043 -2.723 0.365; H -2.558 -2.625 1.305; H -0.983 -2.340 2.107; H -2.374 0.947 1.445; H -1.796 -0.106 2.765; H -3.340 -0.472 1.936"}}, {"species": "AlMe3", "name": "trimethylaluminium (TMA)", "formula": "C3H9Al", "spin": "singlet", "starts_relaxed": {"by the learned potential": 16, "by DFT, until clearly higher": 1}, "in_PBE0-D3(BJ)": {"bonds_to_the_centre": [{"ligand": "Me", "count": 3, "distances_Å": {"Al–C": 1.957}, "bond_order": 0.82, "relaxed_force_constant_N_per_m": 226, "ligand's_intrinsic_charge_e": -0.39}], "angles_degrees": {"C–Al–C": [119, 120, 121]}, "centre's_charge_e": {"intrinsic": 1.19, "Bader": 2.3}, "dipole_moment_D": 0.01, "highest_filled_level_eV": -7.54, "orbital_gap_eV": 7.11, "zero_point_energy_kJ_per_mol": 277.2, "entropy_at_298_K_J_per_mol_K": 356, "strongest_harmonic_infrared_bands_[cm⁻¹,km/mol]": [[710, 88], [755, 318], [1215, 91], [3097, 34], [3124, 45]], "atoms_Å": "Al 0.000 0.000 0.000; C -1.890 -0.506 -0.038; H -2.042 -1.444 0.507; H -2.235 -0.693 -1.060; H -2.550 0.240 0.410; C 0.627 1.535 1.042; H -0.177 2.063 1.559; H 1.144 2.259 0.404; H 1.358 1.224 1.796; C 1.309 -1.064 -0.994; H 1.976 -1.596 -0.306; H 0.851 -1.812 -1.645; H 1.955 -0.432 -1.612"}}, {"species": "Me2O", "name": "dimethyl ether", "formula": "C2H6O", "smiles": "COC", "spin": "singlet"}], "run_times": ["search over shapes, conformers and spins, with the learned potential OrbMol-v2, 3 runs (9 to 22 atoms): 13 to 143 s each on 4 vCPUs (AMD EPYC).", "PBE0-D3(BJ) relaxations and vibrations, in the DFT code (22 atoms): 103 s on 8 vCPUs (AMD EPYC).", "single points in four functionals, with PBE0's charges and bond orders, in the DFT code (22 atoms): 98 s on 8 vCPUs (AMD EPYC).", "PBE0-D3(BJ) relaxations and vibrations, in the DFT code, 2 runs (9 to 13 atoms): 11 to 23 s each on 4 vCPUs (AMD EPYC).", "single points in four functionals, with PBE0's charges and bond orders, in the DFT code, 2 runs (9 to 13 atoms): 22 to 45 s each on 4 vCPUs (AMD EPYC).", "CCSD(T) in a triple-zeta basis, and MP2 in a quadruple-zeta one, in the DFT code, 2 runs (13 to 22 atoms): 12 to 304 s each on 16 vCPUs (AMD EPYC).", "CCSD(T) in a triple-zeta basis, and MP2 in a quadruple-zeta one, in the DFT code (9 atoms): 9 s on 8 vCPUs (AMD EPYC).", "PBE0-D3(BJ) single points of the two unrelaxed fragments, in the DFT code (13 atoms): 6 s on 4 vCPUs (AMD EPYC)."]}